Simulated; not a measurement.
{"formula": "Ag2MnPuO6", "space_group": "P-1", "property": "magnetic ground state among collinear orders", "method": {"name": "r²SCAN+U (U = 1.7 eV on Mn and 1 eV on Pu)", "program": "dft", "known_error": "On oxides and halides with a U in our tests, it told rightly whether a magnet has a net moment or is an antiferromagnet in 158 of 184, missed measured ordered moments by 0.3 μB on average, and gave an order to 10 of 11 that really have none."}, "notes": ["The moments are spins alone, and a site's is that within a sphere whose radius is about 0.4 of its atom's shortest bond.", "A label such as O1 counts that element's sites, in the structure's order.", "The values with spin–orbit coupling rest on a further run, with no atom moved and the spins started along c. All the others leave it out. A small change in an actinide's spin doesn't show that the coupling matters little.", "The moments on plutonium are the spins alone, without the orbital moment, which opposes the spin and is usually as large or larger. The real moments on plutonium, and their order, may be quite different, or they may vanish.", "In our tests on oxides, the gap in r²SCAN with a U missed measured ones by 0.5 eV on average, and was about as often too wide as too narrow."], "caution": "Some of these results are doubtful; see the notes after them.", "structure": {"cell": {"a": 5.46, "b": 5.548, "c": 5.553, "alpha": 60.96, "beta": 89.92, "gamma": 61.33}, "sites": [["Ag", "2i", 0.2404, 0.4984, 0.7569], ["Mn", "1a", 0, 0, 0], ["Pu", "1f", 0.5, 0, 0.5], ["O", "2i", 0.1533, 0.0739, 0.2486], ["O", "2i", 0.2515, 0.0733, 0.7727], ["O", "2i", 0.3437, 0.4664, 0.2649]], "relaxed_in": "r²SCAN+U (U = 1.7 eV on Mn and 1 eV on Pu)", "starting_structure": "a calculated one from the Alexandria database"}, "values": {"magnetic_order": "ferromagnetic", "kind_of_order_is_decided_in_this_method": true, "net_moment_μB_per_formula_unit": 5.0, "magnetisation_T": 0.47, "site_moments_μB": {"Ag": -0.06, "Mn": 3.26, "Pu": 1.79, "O1": -0.16, "O2": -0.15, "O3": -0.14}, "with_spin_orbit": {"sizes_of_spin_moments_μB": {"Mn": 3.26, "Pu": 1.56, "O": 0.12}, "net_spin_moment_μB_per_formula_unit": 4.94}, "without_it_on_the_same_k_points": {"sizes_of_spin_moments_μB": {"Mn": 3.26, "Pu": 1.79, "O": 0.15}, "net_spin_moment_μB_per_formula_unit": 5.0}, "list_of_orders": [{"order": "parallel spins", "energy_meV_per_magnetic_atom": 0}, {"order": "spins opposed in 1/4 of the Mn–Pu pairs at 3.89 Å, none at 4.06 Å and half of the Mn–Mn pairs at 5.55 Å", "energy_meV_per_magnetic_atom": 14.9}, {"order": "spins opposed in half of the Mn–Pu pairs at 3.89 Å, none at 4.06 Å and all of the Mn–Mn pairs at 5.55 Å", "energy_meV_per_magnetic_atom": 28}]}, "ground_state": {"method": "r²SCAN+U", "program": "dft", "energy_above_hull_meV_per_atom": 175}, "notes_on_the_results": {"notes": ["By their coarse meshes of k-points, the list's energies can be several meV off.", "The pairs that O bridges at over 140° are Mn–O–Pu at 3.89 Å (152°) and 4.06 Å (157°).", "This is the lowest state found from 13 collinear starts. The list's distances and energies, per Mn or Pu atom, are from rougher runs with fewer k-points, on the structure relaxed from parallel spins. With the two compared states relaxed and with the full k-points, the best other state of short period (spins opposed in half of the Mn–Pu pairs at 3.89 Å, none at 4.06 Å and all of Mn–Mn at 5.55 Å) lies 24 meV per Mn or Pu atom higher. An order that turns over less often, as with two layers up and two down, or unevenly, as with one spin in four, lies closer to parallel spins, at +13.6 meV per Mn or Pu atom with the full k-points, but isn't counted as the best other state. The list leaves out further states, from +29 up.", "The electrons with a U may settle in several states, and this is the lowest that a search found in this cell."]}}